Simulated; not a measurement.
{"formula": "Ti3ZnO", "space_group": "Cmcm", "property": "surface energy and work function", "of": {"face": "(0 0 1)", "terminations": ["TiZn, with Ti at 1.76 Å beneath it as cut", "Ti, with O at 0.32 Å beneath it as cut"]}, "method": {"name": "r²SCAN on a slab", "program": "dft", "known_error": "In our r²SCAN tests, work functions were 0.2 eV too low on average and up to 0.7 (37 faces of 16 crystals), and five elements' mean surface energies within 21% of measurement; compounds' are untested."}, "notes": ["The surface stress is rough: in our test on one face of a metal, it went from 0.8 to 1.9 N/m with the mesh and the thickness.", "The cut breaks 24.9 Ti–Ti (2.94 to 3.00 Å), 18.6 Ti–Zn (2.66 to 2.71 Å) and 6.2 Ti–O (2.12 Å) bonds per nm², for the two new faces together.", "The slab's two sides differ, so its energy and stress are their means, and any pair of numbers is in the order of the terminations.", "The slab is bare and stoichiometric. A learned potential (PET-OMat) chose its cut and starting positions, from which r²SCAN relaxed it, with its middle held. A reconstruction may have been missed, and no other thickness was tried."], "values": {"mean_surface_energy_J_per_m2": 2.03, "work_function_eV": [4.16, 3.57], "mean_tensile_surface_stress_averaged_over_directions_N_per_m": 3.0, "outer_atoms_move_out_from_slab_middle_A": [{"Ti": -0.1, "Zn": 0.16}, {"Ti": -0.13}]}, "structure": {"cell": {"a": 3.078, "b": 10.456, "c": 8.321}, "sites": [["Ti", "4c", 0, 0.0411, 0.25], ["Ti", "8f", 0, 0.3711, 0.0384], ["Zn", "4c", 0, 0.7488, 0.25], ["O", "4a", 0, 0, 0]], "relaxed_in": "r²SCAN", "starting_structure": "a calculated one from the Open Quantum Materials Database", "slab": {"atoms": 20, "thickness_A": 16.6, "surface_cell": {"a": 3.08, "b": 5.45, "gamma": 73.6}}}, "ground_state": {"method": "r²SCAN", "program": "dft", "energy_above_hull_meV_per_atom": 0, "magnetic_order": "none"}, "run_times": {"this_property": ["The learned potential PET-OMat, first guess at the structure, which DFT may not use (10 atoms): 11 s on 4 vCPUs (AMD EPYC).", "The learned potential PET-OMat, screening and relaxations of candidate slabs, 3 runs (at most 112 atoms): from 50 s (1 face) to 4.5 min (14 faces) on 16 vCPUs, summing to 6.3 min.", "r²SCAN relaxation in a fixed cell, 2 runs (cell with vacuum): 51 s (20 atoms, 84 k-points, 4 steps) and 2.2 min (50 atoms, 30 k-points, 5 steps) on 16 vCPUs (AMD EPYC).", "r²SCAN single point, 2 runs: 26 s (10 atoms, 1,440 k-points) and 57 s (50 atoms, 56 k-points, cell with vacuum) on 16 vCPUs (AMD EPYC).", "r²SCAN single point, 2 runs: 35 s (10 atoms, 1,624 k-points) and 2.4 min (20 atoms, 180 k-points, cell with vacuum) on 4 vCPUs (AMD EPYC 9R45).", "r²SCAN relaxation in a fixed cell, 2 runs (30 atoms, 60 k-points, cell with vacuum, 5 steps): 47 to 58 s each on 16 vCPUs (AMD EPYC).", "r²SCAN single point, 3 runs: from 25 s (10 atoms, 1,638 k-points) to 49 s (30 atoms, 126 k-points, cell with vacuum) on 16 vCPUs (AMD EPYC), summing to 2.0 min.", "Together these used 4.1 vCPU-hours.", "These runs were for 4 cuts of its faces together."]}}